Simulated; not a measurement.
{"material": "RuAl(110) on MoB(112) (α-MoB structure)", "family": "metal films on borides", "design": {"metal": "RuAl(110)", "substrate": "MoB(112)"}, "interface": "RuAl(110) on MoB(112) (α-MoB structure)", "metal_structure": "caesium chloride", "model": "A clean film on a clean face, at 0 K. It is strained to a common cell with at least six of its atoms to a layer, and never to a smaller one or a multiple of that, even where the two lattices match, so it usually meets the face at many different sites. The work of adhesion is the work to part them, or twice the metal's surface energy if that is less. The contact angle follows from it by the Young–Dupré equation.", "method": "r²SCAN+rVV10 with PAW at 450 eV, in the DFT code. The learned potential PET-MAD searched for the face's reconstruction and the film's placing, and DFT relaxed the lowest that it found, with the ceramic's lower half held and the film's outer layers rigid. There is no dipole correction. Each material's crystal and surface energy, and an insulator's band edges, were calculated once beforehand, and aren't among this design's timed runs.", "check_against_measurements": {"summary": "The work of adhesion was compared with published wetting, mostly read at second hand (Samsonov 1973, Passerone 2006 and 2007, and others). Nearly all is of liquid drops, whose works were divided by 0.78, the median ratio of the liquids' measured tensions to the calculated surface energies. On 18 pairs, changes were 1.21 J/m² off, against 1.36 for predicting none. All 18 were calculated to wet fully, though 13 were measured at over 90°, perhaps on oxidised faces. Each value is then twice the metal's surface energy, whatever the substrate. With one disputed pair, Cu on TiB₂, the method is no better than predicting no change. The height is unchecked. Those pairs are all on TiB₂, ZrB₂ and HfB₂, so the other borides are unchecked, as are films of Sb, Bi and compounds.", "properties": {"work of adhesion": {"bar": "missed, with an error in a change of 1.21 J/m² where at most 0.45 was allowed, and 55% of signs right where 80% were needed", "least_change_taken_as_resolved": "1.3 J/m²"}}}, "warnings": ["The film is perfectly ordered, and none of its elements is let gather at a face. Its contact angle is only formal."], "work_of_adhesion_J_per_m2": 4.75, "work_to_part_J_per_m2": 4.75, "work_to_part_before_sides_relax_J_per_m2": 5.46, "work_to_part_by_PET_MAD_J_per_m2": 4.26, "given_back_as_sides_relax_J_per_m2": {"film": 0.42, "ceramic": 0.29}, "contact_angle_degrees": 41, "metal_surface_energy_J_per_m2": 2.7, "ceramic_surface_energy_mean_of_both_faces_J_per_m2": 3.06, "first_layer_above_highest_ceramic_atom_angstrom": 1.7, "first_layer_to_nearest_ceramic_atom": {"Al–B": {"least_angstrom": 2.29, "mean_angstrom": 2.44, "film_atoms": 3, "film_atoms_near_the_least": 3, "near_means_within_angstrom": 0.35}, "Al–Mo": {"least_angstrom": 2.6, "mean_angstrom": 2.76, "film_atoms": 3, "film_atoms_near_the_least": 3, "near_means_within_angstrom": 0.35}, "Ru–B": {"least_angstrom": 2.13, "mean_angstrom": 2.25, "film_atoms": 3, "film_atoms_near_the_least": 3, "near_means_within_angstrom": 0.35}, "Ru–Mo": {"least_angstrom": 2.46, "mean_angstrom": 2.65, "film_atoms": 3, "film_atoms_near_the_least": 3, "near_means_within_angstrom": 0.35}}, "in_the_top_angstrom_of_a_cell_of_the_bare_face": "4 B and 4 Mo", "area_angstrom2": 38.5, "film_principal_strains": [0.0451, -0.0207], "angle_as_laid_between_film_shortest_in_plane_bond_and_face_shortest_repeat_degrees": 33.5, "k_mesh": [6, 3, 1], "crystals": ["MoB is indexed in I41/amd, with a = 3.111 Å, c = 16.931 Å, as DFT relaxed it. It started from the Crystallography Open Database's entry 9008953, which PET-MAD relaxed first.", "RuAl is indexed in Pm-3m, with a = 2.977 Å, as DFT relaxed it. It started from the Crystallography Open Database's entry 1527371, which PET-MAD relaxed first."], "structure_relaxed_by_PET_MAD": {"cell_angstrom": [[4.4, 0.0, 0.0], [0.0, 8.747, 0.0], [0.0, 0.0, 26.334]], "elements": ["B", "B", "Mo", "Mo", "Mo", "Mo", "B", "B", "B", "B", "Mo", "Mo", "Mo", "Mo", "B", "B", "B", "B", "Mo", "Mo", "Mo", "Mo", "B", "B", "B", "B", "Mo", "Mo", "Mo", "Mo", "B", "B", "Al", "Al", "Al", "Ru", "Ru", "Ru", "Al", "Al", "Al", "Ru", "Ru", "Ru", "Al", "Al", "Al", "Ru", "Ru", "Ru", "Al", "Al", "Al", "Ru", "Ru", "Ru"], "positions_angstrom": [[3.287, 6.449, 5.5], [0.013, 2.076, 5.5], [2.21, 2.667, 5.799], [1.09, 7.04, 5.798], [3.294, 0.04, 6.126], [0.007, 4.414, 6.125], [2.228, 5.077, 5.868], [1.072, 0.704, 5.869], [1.094, 5.819, 7.602], [2.205, 1.445, 7.602], [0.027, 2.12, 7.812], [3.273, 6.493, 7.812], [1.1, 8.232, 8.207], [2.2, 3.859, 8.207], [0.0, 4.54, 8.384], [3.3, 0.167, 8.384], [3.284, 5.261, 9.766], [0.01, 0.899, 9.752], [2.219, 1.589, 9.93], [1.08, 5.945, 9.907], [3.296, 7.678, 10.34], [0.016, 3.318, 10.381], [2.2, 3.996, 10.552], [1.108, 8.394, 10.508], [1.06, 4.725, 11.964], [2.219, 0.326, 11.936], [0.017, 0.996, 12.06], [3.234, 5.426, 12.054], [1.11, 7.121, 12.329], [2.224, 2.732, 12.41], [0.002, 3.468, 12.776], [3.287, 7.808, 12.697], [2.576, 9.557, 14.493], [2.839, 12.522, 14.694], [2.741, 15.402, 14.603], [0.357, 8.133, 14.488], [0.373, 10.977, 14.466], [0.767, 13.836, 14.181], [0.464, 9.572, 16.666], [0.525, 12.484, 16.614], [0.505, 15.384, 16.602], [2.639, 8.119, 16.623], [2.672, 11.012, 16.652], [2.736, 13.951, 16.632], [2.693, 9.568, 18.728], [2.693, 12.483, 18.728], [2.693, 15.399, 18.728], [0.493, 8.11, 18.728], [0.493, 11.026, 18.728], [0.493, 13.941, 18.728], [0.493, 9.568, 20.834], [0.493, 12.483, 20.834], [0.493, 15.399, 20.834], [2.693, 8.11, 20.834], [2.693, 11.026, 20.834], [2.693, 13.941, 20.834]]}, "structure_relaxed_by_DFT": {"cell_angstrom": [[4.4, 0.0, 0.0], [0.0, 8.747, 0.0], [0.0, 0.0, 26.334]], "elements": ["B", "B", "Mo", "Mo", "Mo", "Mo", "B", "B", "B", "B", "Mo", "Mo", "Mo", "Mo", "B", "B", "B", "B", "Mo", "Mo", "Mo", "Mo", "B", "B", "B", "B", "Mo", "Mo", "Mo", "Mo", "B", "B", "Al", "Al", "Al", "Ru", "Ru", "Ru", "Al", "Al", "Al", "Ru", "Ru", "Ru", "Al", "Al", "Al", "Ru", "Ru", "Ru", "Al", "Al", "Al", "Ru", "Ru", "Ru"], "positions_angstrom": [[3.287, 6.449, 5.5], [0.013, 2.076, 5.5], [2.21, 2.667, 5.799], [1.09, 7.04, 5.798], [3.294, 0.04, 6.126], [0.007, 4.414, 6.125], [2.228, 5.077, 5.868], [1.072, 0.704, 5.869], [1.094, 5.819, 7.602], [2.205, 1.445, 7.602], [0.027, 2.12, 7.812], [3.273, 6.493, 7.812], [1.1, 8.232, 8.207], [2.2, 3.859, 8.207], [0.0, 4.54, 8.384], [3.3, 0.167, 8.384], [3.29, 5.264, 9.754], [0.008, 0.896, 9.729], [2.214, 1.579, 9.912], [1.08, 5.948, 9.899], [3.297, 7.674, 10.341], [0.009, 3.315, 10.363], [2.193, 3.995, 10.54], [1.11, 8.388, 10.492], [1.076, 4.711, 11.946], [2.209, 0.336, 11.933], [-0.002, 1.006, 12.004], [3.25, 5.431, 12.029], [1.101, 7.125, 12.346], [2.231, 2.737, 12.394], [-0.006, 3.475, 12.76], [3.289, 7.823, 12.69], [2.607, 9.58, 14.469], [2.887, 12.56, 14.666], [2.776, 15.394, 14.583], [0.377, 8.154, 14.464], [0.404, 10.969, 14.435], [0.787, 13.86, 14.162], [0.44, 9.596, 16.65], [0.505, 12.497, 16.585], [0.486, 15.393, 16.577], [2.617, 8.134, 16.573], [2.653, 11.029, 16.597], [2.698, 13.971, 16.61], [2.667, 9.588, 18.681], [2.667, 12.504, 18.681], [2.667, 15.419, 18.681], [0.467, 8.13, 18.682], [0.467, 11.046, 18.682], [0.467, 13.961, 18.682], [0.467, 9.588, 20.786], [0.467, 12.504, 20.786], [0.467, 15.419, 20.786], [2.667, 8.13, 20.787], [2.667, 11.046, 20.787], [2.667, 13.961, 20.787]]}, "run_times": ["search of a film's placings with PET-MAD (56 atoms): 37 s on 16 vCPUs (AMD EPYC).", "r²SCAN+rVV10 relaxation of a slab, 5 runs (24 to 56 atoms): 24 to 126 s each on 16 vCPUs (AMD EPYC)."]}